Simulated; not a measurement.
{"formula": "Ba4SrZn5", "space_group": "P4/mmm", "property": "Bader charges", "method": {"name": "r²SCAN, with Bader's analysis of the density", "program": "our DFT code", "known_error": "In our tests on over 100 crystals, our DFT code's and VASP's mean charges of an element differed by 0.01 e in the median, and by about 0.3 e at most, in perchlorates, where our DFT code's match a calculation with all the electrons."}, "notes": ["Sites are numbered by element in the order of the structure's list, and are given only where an element's atoms differ by 0.05 e or more.", "A Bader charge is not an oxidation state: in a salt it's usually smaller, and in an alloy it also counts how the atoms share the space.", "Our own script averages the atoms' charges, and gives any maximum of the density on a bond between two like atoms of a non-metal or metalloid to those atoms.", "Electrons between the atoms, as in an electride, count as an atom's unless the density has a maximum there."], "structure": {"cell": {"a": 4.041, "c": 20.205}, "sites": [["Ba", "2g", 0, 0, 0.195], ["Ba", "2g", 0, 0, 0.3983], ["Sr", "1a", 0, 0, 0], ["Zn", "1d", 0.5, 0.5, 0.5], ["Zn", "2h", 0.5, 0.5, 0.0898], ["Zn", "2h", 0.5, 0.5, 0.2973]], "relaxed_in": "r²SCAN", "starting_structure": "a calculated one from the Alexandria database"}, "values": {"mean_charges_e": {"Ba": 1.04, "Sr": 1.24, "Zn": -1.08}, "charges_of_unlike_sites_e": {"Zn1": -1.04, "Zn2": -1.14, "Zn3": -1.04}, "mean_basin_volumes_Å3": {"Ba": 31.2, "Sr": 22.6, "Zn": 36.5}}, "ground_state": {"method": "r²SCAN", "program": "our DFT code", "energy_above_hull_meV_per_atom": 37, "magnetic_order": "none"}, "run_times": {"this_property": ["Our DFT code, r²SCAN single point with Bader charges (10 atoms, 288 k-points): 33 s on 4 vCPUs (AMD EPYC)."]}}